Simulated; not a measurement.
{"formula": "EuPtSn", "space_group": "Pnma", "property": "band gap", "method": {"name": "HSE06, without phonons or spin–orbit coupling", "program": "dft", "known_error": "In our tests HSE06 closed several narrow gaps, of up to 0.3 eV, and an optical one of 0.75 eV. A zero can also be false where the real crystal has a lower symmetry."}, "notes": ["The remaining notes are on the crystal's structure and ground state.", "r²SCAN puts Eu's filled 4f levels too high, which narrows the gap of a compound of divalent Eu or closes it, and its volume can be 5% too small.", "r²SCAN can choose the wrong magnetic order in a metal."], "caution": "The crystal's structure or ground state is in some doubt; see the notes after the results.", "values": {"band_gap_eV": 0.0}, "structure": {"cell": {"a": 7.507, "b": 4.686, "c": 7.962}, "sites": [["Eu", "4c", 0.019, 0.25, 0.1894], ["Pt", "4c", 0.2941, 0.25, 0.9014], ["Sn", "4c", 0.1695, 0.25, 0.5788]], "relaxed_in": "r²SCAN", "starting_structure": "a calculated one from the Materials Project"}, "ground_state": {"method": "r²SCAN", "program": "dft", "energy_above_hull_meV_per_atom": 0, "band_gap_eV": 0.0, "band_gap_with_spin_orbit_eV": 0.0, "magnetic_order": "antiferromagnetic"}, "notes_on_the_results": {"notes": ["The remaining notes are on the crystal's structure and ground state.", "Learned potentials relaxed some other structures of this formula and put them higher, and DFT didn't calculate them, so one may still be lower.", "Spin–orbit coupling takes the ground state's density of states at the Fermi level from 0.69 to 1.12 per eV per atom. So large a change may come from a sharp peak, and is then unreliable."]}, "run_times": {"this_property": ["HSE06 single point with band energies, 2 runs (24 atoms, 24 k-points, bands at 8 k-points, spin-polarised): 23 min each on 32 vCPUs (AMD EPYC).", "PBEsol+U single point, 2 runs (24 atoms, 4 k-points, spin-polarised): 19 to 20 s each on 4 vCPUs (AMD EPYC).", "PBEsol+U search for the lowest filling of the orbitals (24 atoms, 4 k-points, spin-polarised, light settings): 2.8 min on 4 vCPUs (AMD EPYC).", "Together these used 25 vCPU-hours."]}}